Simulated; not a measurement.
{"formula": "C15H10Cl2O", "space_group": "P-1", "property": "band gap", "method": {"name": "HSE06, without phonons or spin–orbit coupling, but for the values that name the coupling", "program": "dft", "known_error": ""}, "notes": ["Coordinates of k are in the reciprocal axes of the conventional cell."], "values": {"band_gap_eV": 2.96, "gap_type": "indirect, but nearly direct", "valence_top_at": "zone-boundary point k = (0.5, −0.5, 0)", "conduction_bottom_at": "zone-boundary point k = (0.5, −0.5, 0.5)", "least_direct_gap_eV": 2.97, "least_direct_gap_at": "zone-boundary point k = (0.5, −0.5, 0)", "band_gap_with_spin_orbit_eV": 2.95}, "structure": {"cell": {"a": 5.83, "b": 7.149, "c": 14.552, "alpha": 102, "beta": 95.1, "gamma": 93.11}, "sites": [["C", "2i", -0.0008, 0.206, 0.4623], ["C", "2i", 0.0163, 0.0714, 0.2918], ["C", "2i", 0.0684, 0.6373, 0.3773], ["C", "2i", 0.0838, 0.0309, 0.7951], ["C", "2i", 0.1025, 0.519, 0.2084], ["C", "2i", 0.114, 0.903, 0.6309], ["C", "2i", 0.152, 0.7069, 0.4679], ["C", "2i", 0.1977, 0.5436, 0.3025], ["C", "2i", 0.2217, 0.4368, 0.1338], ["C", "2i", 0.3099, 0.1116, 0.8071], ["C", "2i", 0.3416, 0.9827, 0.642], ["C", "2i", 0.4161, 0.477, 0.3202], ["C", "2i", 0.4365, 0.0878, 0.7297], ["C", "2i", 0.4381, 0.3744, 0.1539], ["C", "2i", 0.465, 0.6089, 0.7535], ["H", "2i", 0.0666, 0.4318, 0.8063], ["H", "2i", 0.1118, 0.3432, 0.6426], ["H", "2i", 0.1476, 0.4189, 0.0614], ["H", "2i", 0.1921, 0.134, 0.3009], ["H", "2i", 0.3332, 0.7016, 0.491], ["H", "2i", 0.2988, 0.664, 0.7401], ["H", "2i", 0.3849, 0.1904, 0.8759], ["H", "2i", 0.3884, 0.8485, 0.2614], ["H", "2i", 0.445, 0.9654, 0.583], ["H", "2i", 0.4928, 0.4909, 0.3922], ["O", "2i", 0.2112, 0.222, 0.4779], ["Cl", "2i", 0.0729, 0.9393, 0.1074], ["Cl", "2i", 0.4094, 0.7295, 0.9381]], "relaxed_in": "r²SCAN+rVV10", "starting_structure": "a measured one from the Crystallography Open Database"}, "ground_state": {"method": "r²SCAN+rVV10", "program": "dft", "energy_above_hull_meV_per_atom": 218, "band_gap_eV": 2.26, "magnetic_order": "none"}, "notes_on_the_results": {"notes": ["At their nearest, the two edges' k-points lie 0.22 Å⁻¹ apart.", "The gap with spin–orbit coupling is HSE06's, less the 0.01 eV that the coupling takes from the gap in r²SCAN on this structure."]}, "run_times": {"this_property": ["HSE06 single point with band energies (56 atoms, 24 k-points, bands at 4 k-points): 1.7 min on 32 vCPUs (Intel Xeon).", "r²SCAN single point, 2 runs (56 atoms): 6 s (24 k-points) and 15 s (72 k-points) on 16 vCPUs (AMD EPYC).", "r²SCAN single point with band energies, 2 runs (56 atoms, 24 k-points): 8 s (bands at 22 k-points) and 24 s (bands at 54 k-points) on 16 vCPUs.", "r²SCAN+SOC single point with band energies (56 atoms, 24 k-points, with a search for the band edges over many further k-points): 24 s on 16 vCPUs (Intel Xeon).", "Together these used 74 vCPU-minutes.", "Of these, the runs added for a study of the band edges with spin–orbit coupling (methods run: r²SCAN, r²SCAN+SOC) used 21 vCPU-minutes.", "A calculation may also rest on runs that weren't added for it."]}}